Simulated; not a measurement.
{"formula": "CaB6", "space_group": "Pm-3m", "property": "Seebeck coefficient against doping and temperature", "of": {"carriers": "electrons"}, "method": {"name": "Boltzmann equation at a constant relaxation time, on HSE06's bands with spin–orbit coupling, as our own script fitted them to its levels and r²SCAN's", "program": "The DFT code and BoltzTraP2 26.3.1", "known_error": "In our tests on five undoped semimetals at 300 K, it had the wrong sign in two, and missed the measured coefficients by 8 to 79 μV/K, while it gave another, Fe₂VAl, a false gap of about 1 eV. In later tests with the DFT code on ScAs and WSi₂, whose bands overlap by over 1 eV, it had the right signs, and missed their small coefficients by up to 7 μV/K. In our tests on 16 doped crystals with gaps under 1 eV in r²SCAN, it missed 66 measured coefficients by 20 μV/K in the median, and nine in ten by under 70."}, "notes": ["BoltzTraP2 interpolated the bands from 122 k-points that symmetry leaves distinct, and misses further points near the edges by about 1 meV.", "Each mass is that of one parabolic band with as many electrons and the same conductivity or Seebeck coefficient. Those are of the electrons alone, and count the undoped crystal's own among them.", "While one sign of carrier conducts, the coefficient depends on how the relaxation time changes with energy, and not on its length. The second set of values has scattering in proportion to the density of states, which in doped crystals missed measurements by more, nearly always falling short, and sometimes had the wrong sign.", "The highest power factor is sought among the dopings of 10¹⁷ to 10²¹ per cm³ that give the coefficient the carriers' own sign, and leave the Fermi level within 0.5 eV of the gap.", "Doping only moves the Fermi level in the static crystal's bands, which is crude at 10²¹ per cm³. Phonon drag and polarons are left out, and whether the crystal can be so doped or so heated isn't calculated."], "caution": "Some of these results are doubtful; see the notes after them.", "structure": {"cell": {"a": 4.137}, "sites": [["Ca", "1a", 0, 0, 0], ["B", "6f", 0.2019, 0.5, 0.5]], "relaxed_in": "r²SCAN", "starting_structure": "a measured one from the Crystallography Open Database"}, "values": {"net_doping_per_cm3": [1e+18, 1e+19, 1e+20, 1e+21], "seebeck_coefficient_microvolt_per_K": {"300 K": [-425, -233, -79, null], "600 K": [-149, -303, -139, null], "900 K": [-18, -164, -180, null]}, "seebeck_coefficient_with_scattering_by_density_of_states_microvolt_per_K": {"300 K": [-376, -189, -53, null], "600 K": [-248, -264, -102, null], "900 K": [-143, -211, -139, null]}, "conductivity_over_relaxation_time_1e18_per_ohm_m_s": {"300 K": [0.11, 1.0, 10, null], "600 K": [0.27, 1.1, 10, null], "900 K": [1.5, 1.8, 9.9, null]}, "undoped_seebeck_coefficient_microvolt_per_K": {"300 K": 1, "600 K": 4, "900 K": 4}, "undoped_seebeck_coefficient_with_scattering_by_density_of_states_microvolt_per_K": {"300 K": -231, "600 K": -152, "900 K": -130}, "undoped_conductivity_over_relaxation_time_1e18_per_ohm_m_s": {"300 K": 0.0026, "600 K": 0.25, "900 K": 1.5}, "undoped_carriers_of_each_sign_per_cm3": {"300 K": 1.2e+16, "600 K": 1.3e+18, "900 K": 7.9e+18}, "fermi_level_above_the_conduction_band_bottom_eV": {"300 K": [-0.06, 0.0, 0.13, null], "600 K": [-0.15, -0.06, 0.11, null], "900 K": [-0.15, -0.11, 0.08, null]}, "conductivity_mass_in_electron_masses": {"300 K": [0.27, 0.27, 0.28, null], "600 K": [0.27, 0.28, 0.28, null], "900 K": [0.28, 0.28, 0.29, null]}, "seebeck_mass_in_electron_masses": {"300 K": [0.59, 0.59, 0.59, null], "600 K": [0.59, 0.59, 0.59, null], "900 K": [0.59, 0.59, 0.6, null]}, "highest_power_factor_over_relaxation_time_1e10_W_per_m_K2_s": {"300 K": 7.1, "600 K": 19, "900 K": 35}, "doping_at_that_power_factor_per_cm3": {"300 K": 4e+19, "600 K": 1e+20, "900 K": 2e+20}, "seebeck_coefficient_at_that_power_factor_microvolt_per_K": {"300 K": -136, "600 K": -134, "900 K": -130}, "gap_of_these_bands_eV": 0.37}, "ground_state": {"method": "r²SCAN", "program": "dft", "energy_above_hull_meV_per_atom": 0, "magnetic_order": "none"}, "notes_on_the_results": {"notes": ["The bands are r²SCAN's, corrected by a fit to HSE06's own levels at 58 k-points. Near the edges the fit misses a point that is left out of it by about 7 meV, on average.", "The bands have a gap of 0.37 eV, against an overlap of 0.02 eV in r²SCAN with spin–orbit coupling.", "Within 0.3 eV of their bottom, the conduction bands have minima at X (3 valleys). Valleys with a barrier of under 15 meV between them count as one.", "If the real crystal has a gap, even HSE06 may leave it too narrow or closed, since the structure was relaxed without one, which can move the bonds that set it.", "The undoped crystal's own electrons and holes change the coefficient by 10 μV/K or more up to 10¹⁹ per cm³ at 600 K and up to 10¹⁹ at 900 K, and the second set's often at heavier doping and lower temperature too. Those values hang on the gap, and on giving electrons and holes the same relaxation time.", "The undoped values hang on the gap, and the coefficient above all on the assumption that electrons and holes have the same relaxation time. At 300, 600 and 900 K the two sets disagree even in its sign, so the bands alone don't settle it. At 300 K they hold only for a perfect crystal, since a real one's defects can outnumber so few carriers.", "A null Seebeck coefficient at one doping is where the Fermi level would lie over 0.5 eV beyond the gap, which wasn't calculated.", "The remaining notes are on the crystal's structure and ground state.", "The ground state's bands, in r²SCAN, touch or overlap only slightly, and that functional can close a real gap."]}, "run_times": {"this_property": ["r²SCAN+SOC single point with band energies, 3 runs (7 atoms, 686 k-points): from 6 s (bands at 35 k-points) to 9 s (bands at 80 k-points) on 16 vCPUs (AMD EPYC), summing to 22 s.", "r²SCAN+SOC single point with band energies, 2 runs (7 atoms, 686 k-points): 10 s (bands at 10 k-points) and 12 s (bands at 22 k-points) on 4 vCPUs (AMD EPYC).", "Gaussian-process model of a hybrid's correction to the bands, 3 runs: 1 to 2 s each on 4 vCPUs (AMD EPYC), summing to 5 s.", "HSE06+SOC single point with band energies, 2 runs (7 atoms, 5×5×5 k-mesh, light settings): 27 s (bands at 20 k-points) and 28 s (bands at 28 k-points) on 16 vCPUs (AMD EPYC).", "BoltzTraP2, band interpolation and Boltzmann transport (7 atoms, 4 bands, 122 irreducible k-points): 5 s on 4 vCPUs (AMD EPYC).", "BoltzTraP2, band interpolation and search for valleys (7 atoms, 4 bands, 122 irreducible k-points): 4 s on 4 vCPUs (AMD EPYC).", "Together these used 23 vCPU-minutes."]}}